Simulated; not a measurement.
{"formula": "VCrGa", "space_group": "C2/m", "property": "Bader charges", "method": {"name": "r²SCAN, with Bader's analysis of the density", "program": "our DFT code", "known_error": "In our tests on over 100 crystals, our DFT code's and VASP's mean charges of an element differed by 0.01 e in the median, and by about 0.3 e at most, in perchlorates, where our DFT code's match a calculation with all the electrons."}, "notes": ["A Bader charge is not an oxidation state: in a salt it's usually smaller, and in an alloy it also counts how the atoms share the space.", "Our own script averages the atoms' charges, and gives any maximum of the density on a bond between two like atoms of a non-metal or metalloid to those atoms.", "Electrons between the atoms, as in an electride, count as an atom's unless the density has a maximum there.", "The remaining notes are on the crystal's structure and ground state.", "r²SCAN puts the magnetic metals Cr, Fe and Co too low in energy beside many of their compounds, so one that has been made can seem unstable, most of all where that element is among its competing phases.", "r²SCAN can give a metal moments that are too large, or that the real one lacks, and can choose the wrong order."], "values": {"mean_charges_e": {"V": 0.54, "Cr": -0.01, "Ga": -0.53}, "mean_basin_volumes_Å3": {"V": 11.7, "Cr": 13.2, "Ga": 15.3}}, "structure": {"cell": {"a": 8.993, "b": 4.216, "c": 5.208, "beta": 125.5}, "sites": [["V", "4i", 0.1704, 0, 0.1087], ["Cr", "4i", 0.1638, 0, 0.599], ["Ga", "4i", 0.4973, 0, 0.7484]], "relaxed_in": "r²SCAN", "starting_structure": "a calculated one from the Alexandria database"}, "ground_state": {"method": "r²SCAN", "program": "our DFT code", "energy_above_hull_meV_per_atom": 98, "magnetic_order": "antiferromagnetic"}, "notes_on_the_results": {"notes": ["The remaining notes are on the crystal's structure and ground state.", "The crystal lies 98 meV per atom above another structure of this formula, one from Alexandria in space group I4mm."]}, "run_times": {"this_property": ["Our DFT code, r²SCAN single point with Bader charges (12 atoms, 540 k-points, spin-polarised): 25 s on 16 vCPUs (AMD EPYC)."]}}